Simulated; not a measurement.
{"formula": "Ag8Zn2Ga", "space_group": "C2/m", "property": "orbital make-up of the electronic states", "method": {"name": "r²SCAN, with Löwdin's projections of the states", "program": "our DFT code", "known_error": "In our tests on 61 crystals, our DFT code and VASP agreed within 0.05 eV on a centre and 1 point on a share nine times in ten, but another choice of orbitals often changes a share by 10 to 60% of itself, and typically moves a centre by 0.1 eV, or by 0.3 for an early metal's d and 0.7 for a metal's p."}, "notes": ["Our DFT code projects the states on free atoms' orbitals, made orthogonal by Löwdin's method, and our own script averages over energy, so counts and shares are approximate.", "A shell's centre is the mean energy of the middle 80% of its filled states, over all its element's atoms, and its marks are the means around their 10% and 90% points. Its count includes its share of the bonds, so a formally empty shell has one too.", "In our tests against measurement (in arXiv:1505.05245 and arXiv:2007.11150), r²SCAN put the d states of Zn and Cd 1.6 to 3.2 eV too high.", "Energies are from the Fermi level, and states are counted down to −12 eV, or −17 for Zn 3d, Ga 4s and Ga 4p. A shell may have gaps between its marks, so its centre is a mean and needn't be a level. Weight in a distant band can pull a mark far out, and the centre too.", "Densities of states are of both spins, and are converged to about 5%, except beside narrow peaks and in dips. Those at the Fermi level are averaged over about 0.1 eV, so beside a steep edge they take in its tail."], "caution": "Some of these results are doubtful; see the notes after them.", "values": {"filled_shells": {"Ag 4d": {"electrons_per_atom": 9.8, "centre_eV": -5.07, "lower_mark_eV": -6.4, "upper_mark_eV": -3.8}, "Zn 3d": {"electrons_per_atom": 10.0, "centre_eV": -7.73, "lower_mark_eV": -7.9, "upper_mark_eV": -7.0}, "Ga 4s": {"electrons_per_atom": 1.5, "centre_eV": -6.28, "lower_mark_eV": -8.8, "upper_mark_eV": -1.2}, "Ga 4p": {"electrons_per_atom": 2.7, "centre_eV": -3.3, "lower_mark_eV": -6.5, "upper_mark_eV": -0.5}}, "states_at_the_fermi_level_per_eV_per_atom": 0.26, "mean_states_per_eV_per_atom_in_ranges_from_the_fermi_level": {"−1.5 to 0 eV": 0.28, "−0.3 to 0 eV": 0.26, "0 to 0.3 eV": 0.25, "0 to 1.5 eV": 0.25}, "shares_at_the_fermi_level_percent": {"Ga 4p": 20, "Ag 4d": 12, "Ga 4s": 4, "the rest": 65}, "states_at_the_fermi_level_per_eV_per_atom_of_its_element": {"Ag 4d": 0.041, "Zn 3d": 0.004, "Ga 4s": 0.099, "Ga 4p": 0.55}}, "structure": {"cell": {"a": 14.319, "b": 4.133, "c": 6.453, "beta": 107.52}, "sites": [["Ag", "4i", 0.097, 0, 0.4556], ["Ag", "4i", 0.18, 0, 0.9212], ["Ag", "4i", 0.3563, 0, 0.8005], ["Ag", "4i", 0.4542, 0, 0.2704], ["Zn", "4i", 0.2778, 0, 0.3585], ["Ga", "2a", 0, 0, 0]], "relaxed_in": "r²SCAN", "starting_structure": "a calculated one from the Alexandria database"}, "ground_state": {"method": "r²SCAN", "program": "our DFT code", "energy_above_hull_meV_per_atom": 22, "magnetic_order": "none"}, "notes_on_the_results": {"notes": ["Within 1.5 eV of the Fermi level the density of states, per eV and atom and averaged over about 0.1 eV, is highest (0.30) at −1.25 eV. Within 1.5 eV of the Fermi level it is lowest (0.23) at +1.45 eV.", "The rest of the states lies in shells that aren't named, such as most elements' outer s, or in no orbital, as between the atoms. At the Fermi level it is so large that the named shells are a poor description. Most metals' empty p shells aren't projected on, so their neighbours' counts and shares take in part of that weight."]}, "run_times": {"this_property": ["Our DFT code, r²SCAN single point with density of states (11 atoms, 486 k-points, 3,179-point k-mesh for the density of states): 78 s on 16 vCPUs (AMD EPYC)."]}}